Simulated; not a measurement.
{"formula": "Ba6RhAs2Br3", "space_group": "C2/m", "property": "effective masses", "method": {"name": "r²SCAN+rVV10 without spin–orbit coupling or phonons, as the bare bands' conductivity masses, averaged over each edge's carriers at 300 K", "program": "The DFT code and BoltzTraP2 26.3.1"}, "notes": ["A carrier's mass is the harmonic mean over directions.", "The distance to the next band is the least at one k-point, among the states within 0.1 eV of the edge.", "Coordinates of k are in the reciprocal axes of the conventional cell.", "The remaining notes are on the crystal's structure and ground state.", "In our tests on compounds of Rh, Ir, Pd, Pt or Au with oxygen or a halogen, the gap in r²SCAN+rVV10 was typically 30 to 50% narrower than HSE06's, which may itself be too wide."], "caution": "Some of these results are doubtful; see the notes after them.", "values": {"electron_mass_mₑ": 2.1, "electron_masses_by_direction_mₑ": {"at 5° from the normal to the bc plane": 1.6, "at 5° from c": 2.6, "along b": 2.7}, "electron_density_of_states_mass_mₑ": 3.8, "effective_density_of_conduction_states_at_300_K_per_cm3": 1.9e+20, "conduction_bottom_at": "near k = (0.5, 0.03, 0.3)", "distance_to_the_next_conduction_band_eV": 0.14, "hole_mass_mₑ": 8.3, "hole_masses_by_direction_mₑ": {"along b": 6.8, "at 2° from a": 6.9, "at 2° from the normal to the ab plane": 15}, "hole_density_of_states_mass_mₑ": 15, "effective_density_of_valence_states_at_300_K_per_cm3": 1.5e+21, "valence_top_at": "near k = (0.61, 0.03, −0.44)", "distance_to_the_next_valence_band_eV": 0.0}, "structure": {"cell": {"a": 8.068, "b": 13.973, "c": 8.262, "beta": 109.03}, "sites": [["Ba", "4i", 0.2485, 0, 0.7859], ["Ba", "8j", 0.2318, 0.1602, 0.2148], ["Rh", "2a", 0, 0, 0], ["As", "4g", 0, 0.3334, 0], ["Br", "2d", 0, 0.5, 0.5], ["Br", "4h", 0, 0.1686, 0.5]], "relaxed_in": "r²SCAN+rVV10", "starting_structure": "a calculated one from the Alexandria database"}, "ground_state": {"method": "r²SCAN+rVV10", "program": "dft", "energy_above_hull_meV_per_atom": 0, "magnetic_order": "none"}, "notes_on_the_results": {"notes": ["HSE06 puts the conduction bottom at zone-boundary point k = (0, 1, 0.5), so the electrons' masses may differ from these.", "HSE06 puts the valence top at zone-boundary point k = (0, 1, 0.5), so the holes' masses may differ from these.", "A check of the slopes at some points suggests that the interpolation makes the holes about 11% too heavy."], "on_the_method": {"known_error": "We have no test on bands as narrow as its holes', whose masses depend strongly on the functional, and whose real carriers often hop as small polarons."}}, "run_times": {"this_property": ["r²SCAN+rVV10 single point with band energies, 5 runs (12 atoms, 3×3×3 k-mesh): from 9 s (bands at 39 k-points) to 28 s (bands at 320 k-points) on 16 vCPUs, summing to 1.7 min.", "r²SCAN+rVV10 single point with band energies (12 atoms, 3×3×3 k-mesh, bands at 2 k-points): 13 s on 4 vCPUs (AMD EPYC).", "BoltzTraP2, band interpolation and Boltzmann transport (12 atoms, 12 bands, 534 irreducible k-points): 8 s on 4 vCPUs (AMD EPYC).", "Together these used 28 vCPU-minutes."]}}